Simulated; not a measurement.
{"formula": "HfTi3Rh6", "space_group": "P2_1/m", "property": "Bader charges", "method": {"name": "r²SCAN, with Bader's analysis of the density", "program": "our DFT code", "known_error": "In our tests on over 100 crystals, our DFT code's and VASP's mean charges of an element differed by 0.01 e in the median, and by about 0.3 e at most, in perchlorates, where our DFT code's match a calculation with all the electrons."}, "notes": ["Sites are numbered by element in the order of the structure's list, and are given only where an element's atoms differ by 0.05 e or more.", "A Bader charge is not an oxidation state: in a salt it's usually smaller, and in an alloy it also counts how the atoms share the space.", "Our own script averages the atoms' charges, and gives any maximum of the density on a bond between two like atoms of a non-metal or metalloid to those atoms.", "Electrons between the atoms, as in an electride, count as an atom's unless the density has a maximum there.", "The values leave out spin–orbit coupling."], "structure": {"cell": {"a": 8.12, "b": 4.082, "c": 9.063, "beta": 96.53}, "sites": [["Hf", "2e", 0.0607, 0.25, 0.3787], ["Ti", "2e", 0.2448, 0.25, 0.0467], ["Ti", "2e", 0.4395, 0.25, 0.6044], ["Ti", "2e", 0.6622, 0.25, 0.1769], ["Rh", "2e", 0.1687, 0.25, 0.7236], ["Rh", "2e", 0.3885, 0.25, 0.3178], ["Rh", "2e", 0.5275, 0.25, 0.8941], ["Rh", "2e", 0.736, 0.25, 0.4843], ["Rh", "2e", 0.8403, 0.25, 0.7912], ["Rh", "2e", 0.9356, 0.25, 0.0863]], "relaxed_in": "r²SCAN", "starting_structure": "a calculated one from the Alexandria database"}, "values": {"mean_charges_e": {"Hf": 1.7, "Ti": 1.5, "Rh": -1.03}, "charges_of_unlike_sites_e": {"Rh1": -1.1, "Rh2": -1.14, "Rh3": -1.16, "Rh4": -1.2, "Rh5": -0.67, "Rh6": -0.93}, "mean_basin_volumes_Å3": {"Hf": 12.9, "Ti": 9.1, "Rh": 18.2}}, "ground_state": {"method": "r²SCAN", "program": "our DFT code", "energy_above_hull_meV_per_atom": 29, "magnetic_order": "none"}, "run_times": {"this_property": ["Our DFT code, r²SCAN single point with Bader charges (20 atoms, 288 k-points): 65 s on 16 vCPUs (Intel Xeon)."]}}